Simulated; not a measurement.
{"formula": "Sc2Zn3Al3", "space_group": "Pm", "property": "electric field gradients and quadrupole couplings", "method": {"name": "r²SCAN", "program": "dft", "known_error": "In our tests on 74 crystals, 83 quadrupole couplings of various elements lay typically 10% from the measured ones, and within 25% four times in five, though small ones can be far off."}, "notes": ["The gradients are for atoms at rest. Vzz is the tensor's principal value of largest size. A coupling is the size of eQVzz/h, for the isotope's tabulated quadrupole moment Q (Stone, IAEA, INDC(NDS)-0833, 2021). A site's number counts its element's sites in the structure's order."], "caution": "Some of these results are doubtful; see the notes after them.", "values": {"sites": {"Sc1": {"Vzz_1e21_V_per_m2": 1.55, "asymmetry": 0.2, "isotope": "45Sc", "quadrupole_coupling_size_MHz": 8.23, "highest_NQR_line_MHz": 1.76}, "Sc2": {"Vzz_1e21_V_per_m2": 1.02, "asymmetry": 0.59, "isotope": "45Sc", "quadrupole_coupling_size_MHz": 5.4, "highest_NQR_line_MHz": 1.11}, "Zn1": {"Vzz_1e21_V_per_m2": 3.11, "asymmetry": 0.34, "isotope": "67Zn", "quadrupole_coupling_size_MHz": 9.17, "highest_NQR_line_MHz": 2.69}, "Zn2": {"Vzz_1e21_V_per_m2": 3.26, "asymmetry": 0.67, "isotope": "67Zn", "quadrupole_coupling_size_MHz": 9.61, "highest_NQR_line_MHz": 2.68}, "Zn3": {"Vzz_1e21_V_per_m2": 2.16, "asymmetry": 0.47, "isotope": "67Zn", "quadrupole_coupling_size_MHz": 6.37, "highest_NQR_line_MHz": 1.84}, "Al1": {"Vzz_1e21_V_per_m2": 1.95, "asymmetry": 0.43, "Vzz_axis": "at 31° to its shortest bond (to Zn)", "isotope": "27Al", "quadrupole_coupling_size_MHz": 6.91, "highest_NQR_line_MHz": 2.01}, "Al2": {"Vzz_1e21_V_per_m2": 1.45, "asymmetry": 0.49, "Vzz_axis": "at 36° to its shortest bond (to Al)", "isotope": "27Al", "quadrupole_coupling_size_MHz": 5.16, "highest_NQR_line_MHz": 1.48}, "Al3": {"Vzz_1e21_V_per_m2": 1.49, "asymmetry": 0.72, "Vzz_axis": "at 40° to its shortest bond (to Al)", "isotope": "27Al", "quadrupole_coupling_size_MHz": 5.27, "highest_NQR_line_MHz": 1.46}}}, "structure": {"cell": {"a": 5.813, "b": 4.51, "c": 5.801, "beta": 119.07}, "sites": [["Sc", "1a", 0, 0, 0], ["Sc", "1b", 0.3269, 0.5, 0.6674], ["Zn", "1a", 0.4977, 0, 0.5003], ["Zn", "1a", 0.9828, 0, 0.4919], ["Zn", "1b", 0.8265, 0.5, 0.1687], ["Al", "1a", 0.5118, 0, 0.0226], ["Al", "1b", 0.3459, 0.5, 0.1778], ["Al", "1b", 0.8164, 0.5, 0.6434]], "relaxed_in": "r²SCAN", "starting_structure": "a calculated one from the Open Quantum Materials Database"}, "ground_state": {"method": "r²SCAN", "program": "dft", "energy_above_hull_meV_per_atom": 55, "magnetic_order": "none"}, "notes_on_the_results": {"notes": ["By Löwdin's projections, Al1's p orbital along the axis of Vzz holds 0.92 electrons, and the two across it 0.93 each on average; Al2's p orbital along the axis of Vzz holds 0.84 electrons, and the two across it 0.91 each on average; Al3's p orbital along the axis of Vzz holds 0.86 electrons, and the two across it 1.00 each on average. These counts move charge from anions to cations, so they compare only between sites with like neighbours, and to about 0.03 electron. In our tests an imbalance of under 0.2 electron followed the gradient poorly.", "At Sc1, Sc2, Zn1, Zn2 and Zn3, a coarser mesh of k-points may change the gradient by up to a quarter, or by 0.04 × 10²¹ V/m² where it is small.", "The remaining notes are on the crystal's structure and ground state.", "Another structure of this formula, one from Alexandria in space group Pmmm, lies 27 meV per atom below the crystal."]}, "run_times": {"this_property": ["r²SCAN single point with electric field gradients, 2 runs (8 atoms): 20 s (1,584 k-points) and 55 s (3,024 k-points) on 16 vCPUs.", "r²SCAN single point (8 atoms, 756 k-points): 23 s on 16 vCPUs (Intel Xeon).", "Together these used 26 vCPU-minutes."]}}